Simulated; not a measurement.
{"formula": "Zn5Ga2", "space_group": "I4/mmm", "property": "relaxed structure and formation energy", "method": {"name": "r²SCAN", "program": "dft", "known_error": "On alloys and other crystals with few anions or none in our tests, it missed measured formation enthalpies by 0.05 eV per atom and volumes by 1.5% on average. Its competing phases and elements may have used any of our builds. Put on one zero, their energies agreed within 0.13 meV per atom in nine of ten, but about one magnetic run in fifty ended in another state."}, "notes": ["A learned potential took the relaxation's first steps, and DFT finished it. No distortion of lower symmetry was looked for, except any that an order of spins or orbitals brings, so the crystal may be unstable against one.", "The hull is built from a list of measured and predicted phases of these elements, in the same method. Most of those were relaxed by a learned potential and then loosely by DFT, which in a few left the potential's cell as it was.", "The states at the Fermi level are averaged over about 0.1 eV.", "A label such as Zn1 counts that element's sites, in the structure's order.", "The formation energy is relative to hcp Zn and α-Ga."], "caution": "Some of these results are doubtful; see the notes after them.", "values": {"formation_energy_eV_per_atom": 0.064, "energy_above_hull_meV_per_atom": 64, "cohesive_energy_eV_per_atom": 1.8, "band_gap_eV": 0.0, "states_at_fermi_level_per_eV_per_atom": 0.28, "unenhanced_sommerfeld_coefficient_mJ_per_K2_per_mol_of_atoms": 0.65, "density_g_per_cm3": 7.27, "volume_Å3_per_atom": 15.21, "magnetic_order": "none", "dimensions_of_bonding": 3, "is_polar": false, "nearest_neighbours_Å": {"Zn–Zn": 2.7, "Ga–Ga": 2.78}, "neighbours": {"Zn1": "12 Zn (8 at 2.71 and 4 at 2.78 Å) [cuboctahedron]", "Zn2": "8 Zn (4 at 2.70 and 4 at 2.78 Å) and 4 Ga at 2.83 Å [cuboctahedron]", "Zn3": "12 Zn (4 at 2.70, 4 at 2.71 and 4 at 2.78 Å) [cuboctahedron]", "Ga": "8 Ga (4 at 2.78 and 4 at 3.01 Å) and 4 Zn at 2.83 Å [cuboctahedron]"}, "lowest_mixture_of_other_formulas": [{"formula": "Zn", "share_of_atoms": 0.714}, {"formula": "Ga", "share_of_atoms": 0.286}], "energy_above_that_mixture_meV_per_atom": 64}, "structure": {"cell": {"a": 2.781, "c": 27.543}, "sites": [["Zn", "2a", 0, 0, 0], ["Zn", "4e", 0, 0, 0.1347], ["Zn", "4e", 0, 0, 0.4323], ["Ga", "4e", 0, 0, 0.2914]], "relaxed_in": "r²SCAN", "before_relaxation": {"source": "a calculated one from the Alexandria database", "space_group": "I4/mmm", "cell": {"a": 2.896, "c": 26.9}, "sites": [["Zn", "2a", 0, 0, 0], ["Zn", "4e", 0, 0, 0.1339], ["Zn", "4e", 0, 0, 0.4331], ["Ga", "4e", 0, 0, 0.2923]]}}, "notes_on_the_results": {"notes": ["Learned potentials relaxed some other structures of this formula and put them higher, and DFT didn't calculate them, so one may still be lower. The nearest is in space group Ibam, and is estimated to lie about 15 meV per atom higher.", "The relaxed crystal is itself among the listed phases, one from Alexandria.", "No lower state came from starting with parallel spins."]}, "run_times": {"relaxation_and_ground_state": ["The learned potential PET-MAD, first guess at the structure, which DFT may not use (7 atoms): 12 s on 4 vCPUs (AMD EPYC).", "r²SCAN single point, 4 runs (7 atoms): from 7 s (324 k-points, light settings) to 8 s (324 k-points, spin-polarised, light settings) on 4 vCPUs (AMD EPYC), summing to 31 s.", "r²SCAN relaxation (7 atoms, 400 k-points, 6 steps): 16 s on 4 vCPUs (AMD EPYC).", "r²SCAN relaxation (7 atoms, 800 k-points, 6 steps): 11 s on 16 vCPUs (AMD EPYC).", "r²SCAN single point with band energies (7 atoms, 400 k-points, bands at 229 k-points): 22 s on 4 vCPUs (AMD EPYC).", "Together these used 8.3 vCPU-minutes."]}}